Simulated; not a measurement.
{"material": "amorphous In₅₈Sn₃₁Si₆W₅ oxide", "family": "amorphous oxide semiconductors", "design": {"base": "In", "second": "Si", "second_percent": 6, "third": "Sn", "third_percent": 31, "fourth": "W", "fourth_percent": 5}, "nominal_atomic_percent": {"In": 21.01, "O": 63.77, "Si": 2.17, "Sn": 11.23, "W": 1.81}, "method": "One cell of this glass, which learned potentials quenched from the melt and DFT then relaxed. One cell's values scatter about the glass's. Springs kept the hot anions from pairing. So fast a quench leaves more disorder than a real glass has, and the composition may really crystallise or unmix. VASP then calculated the cells in r²SCAN+rVV10 at one k-point, without spin. A cell counts as relaxed if no force is over 0.15 eV/Å. A learned potential proposes how the ions follow a strain or a field, and directions in which it slides are pinned. That can leave one cell's modulus a fifth too high. The moduli are Voigt's averages, an upper bound. Neighbours are counted within 1.32 times the cation's usual distance to its three nearest anions, and their means are over the cations. The mean bond length averages each kind of bond's median. The formation energy is from the elements' crystals and molecules, whose runs had their own cutoff and k-meshes, with no correction. The electrons' responses are plain r²SCAN's. The spectrum is of independent electrons on a finer mesh, with the empty bands raised by HSE06's shift. Tauc's line is fitted where α is 30,000 to 200,000 per cm, and no gap is given where it ends well below the cells' lowest transitions. The index is at 633 nm, from ε∞ in a finite field, with that spectrum's dispersion.", "check_against_measurements": {"summary": "Against measurements on dense films and bulk glasses of oxides and oxynitrides, this method's mean error, and its root-mean-square error in a change, were: density 1% low and 5% (45 cases); Young's modulus 18% low and 21% (29 cases); index 1% high and 3% (34 cases); dielectric constant κ 3% low and 37% (76 cases); Tauc gap 13% low and 23% (31 cases, and 1 with no value). Over amorphous materials of all sorts, they were 1% high and 2% for 50 bond lengths, and 1% high and 13% for 53 coordination numbers. No formation energy or thermal conductivity was compared.", "properties": {"density": {"bar": "met", "least_change_taken_as_resolved": "12%"}, "Young's modulus": {"bar": "missed, with an error in a change of 21% (23% among films), against a bar of 11% and 64% for predicting no change", "least_change_taken_as_resolved": "26%"}, "refractive index": {"bar": "missed, with an error in a change of 4.1% among films, against a bar of 3.5% and 19% for predicting no change", "least_change_taken_as_resolved": "7%"}, "dielectric constant κ": {"bar": "missed, with an error in a change of 37% (45% among films), against a bar of 15% and 90% for predicting no change", "least_change_taken_as_resolved": "57%"}, "mean bond length": {"bar": "missed, with an error in a change of 2.7% among films, against a bar of 2% and 22% for predicting no change", "least_change_taken_as_resolved": "4%"}, "mean coordination number": {"bar": "missed, with an error in a change of 13% (15% among films), against a bar of 10% and 69% for predicting no change", "least_change_taken_as_resolved": "17%"}}}, "atoms_in_the_cell": {"In": 22, "O": 65, "Si": 2, "Sn": 11, "W": 2}, "density_g_per_cm3": 6.635, "youngs_modulus_gpa": 107.82, "mean_coordination": 5.622, "mean_bond_length_angstrom": 2.087, "formation_energy_ev_per_atom": -1.876, "bulk_modulus_gpa": 115.258, "shear_modulus_gpa": 40.109, "failures": [], "structure_from_the_learned_potential": {"cubic_cell_side_angstrom": 10.993, "positions_angstrom": {"In": [[6.38, 3.977, 0.864], [5.903, 5.636, 6.212], [2.994, 2.52, 9.378], [2.972, 9.964, 10.822], [4.793, 10.242, 2.525], [0.792, 4.702, 4.18], [9.18, 6.299, 5.926], [9.257, 7.288, 2.573], [4.205, 5.27, 3.706], [2.278, 5.719, 7.05], [7.903, 2.846, 6.378], [0.617, 8.588, 8.878], [7.813, 10.024, 4.408], [1.875, 10.911, 7.135], [8.01, 1.484, 9.152], [2.473, 2.132, 1.832], [5.695, 2.075, 3.54], [9.61, 10.755, 7.035], [6.901, 5.33, 8.957], [0.014, 9.835, 1.821], [10.947, 3.296, 7.619], [5.05, 0.625, 7.109]], "O": [[3.225, 7.588, 6.856], [7.332, 7.941, 10.114], [2.221, 1.063, 10.927], [3.001, 9.304, 1.8], [7.554, 3.506, 9.998], [9.599, 7.946, 8.902], [0.627, 6.424, 5.624], [8.784, 9.443, 2.63], [6.971, 0.857, 10.898], [7.622, 6.808, 7.357], [6.972, 1.186, 7.302], [9.475, 4.349, 6.556], [7.294, 6.725, 1.756], [3.656, 10.314, 6.176], [0.452, 7.871, 2.642], [9.746, 2.123, 10.388], [2.355, 3.779, 0.228], [4.838, 1.986, 5.402], [1.309, 1.296, 5.585], [4.694, 10.868, 0.461], [8.118, 9.433, 6.354], [6.538, 4.061, 7.353], [0.086, 5.012, 0.673], [4.572, 8.121, 10.533], [2.615, 4.547, 8.9], [5.129, 6.884, 4.776], [1.043, 2.006, 8.833], [4.959, 2.514, 0.593], [9.436, 1.848, 7.55], [5.633, 9.584, 4.334], [6.351, 9.113, 1.303], [4.843, 1.352, 9.28], [2.386, 3.229, 3.692], [2.737, 9.444, 8.819], [4.559, 6.986, 2.016], [9.318, 0.466, 5.033], [3.952, 1.098, 2.885], [8.644, 5.799, 10.183], [1.409, 3.94, 6.236], [6.825, 0.37, 2.756], [0.516, 9.256, 6.598], [8.415, 10.396, 8.857], [0.874, 9.722, 10.867], [2.577, 8.237, 4.216], [5.591, 9.254, 7.807], [1.49, 6.688, 8.906], [2.315, 5.698, 3.059], [7.618, 5.373, 4.76], [9.67, 7.859, 0.599], [3.183, 1.685, 7.388], [8.35, 3.814, 1.576], [5.812, 5.709, 10.841], [10.387, 3.056, 4.008], [0.431, 10.14, 3.856], [9.514, 7.927, 4.656], [10.939, 4.54, 9.33], [7.581, 2.573, 4.345], [0.175, 10.662, 8.534], [0.614, 1.126, 2.155], [5.592, 4.061, 2.818], [9.98, 5.508, 3.353], [9.662, 10.838, 0.534], [5.133, 6.274, 8.185], [2.153, 6.643, 0.361], [3.858, 4.646, 5.739]], "Si": [[5.353, 1.165, 10.798], [8.913, 7.403, 10.28]], "Sn": [[9.492, 4.058, 10.816], [4.194, 8.574, 5.35], [4.206, 7.99, 8.571], [7.524, 8.746, 8.124], [2.954, 2.679, 5.59], [0.229, 0.754, 10.277], [8.63, 4.061, 3.562], [7.838, 10.53, 1.2], [2.395, 7.472, 2.228], [0.556, 8.339, 4.795], [10.981, 1.119, 4.089]], "W": [[5.869, 7.345, 0.813], [1.481, 5.226, 10.403]]}}, "structure_relaxed_by_dft": {"cubic_cell_side_angstrom": 10.984, "positions_angstrom": {"In": [[6.383, 3.959, 0.847], [5.9, 5.633, 6.215], [3.0, 2.527, 9.374], [2.967, 9.945, 10.82], [4.782, 10.237, 2.524], [0.796, 4.701, 4.178], [9.178, 6.292, 5.937], [9.256, 7.282, 2.584], [4.271, 5.346, 3.687], [2.282, 5.714, 7.036], [7.906, 2.836, 6.365], [0.605, 8.58, 8.878], [7.793, 10.045, 4.405], [1.852, 10.958, 7.186], [7.998, 1.477, 9.14], [2.462, 2.134, 1.815], [5.691, 2.079, 3.527], [9.597, 10.735, 7.025], [6.898, 5.32, 8.948], [0.021, 9.828, 1.829], [10.954, 3.263, 7.596], [5.044, 0.643, 7.09]], "O": [[3.214, 7.583, 6.852], [7.317, 7.925, 10.112], [2.223, 1.047, 10.916], [2.994, 9.297, 1.811], [7.552, 3.495, 9.98], [9.584, 7.931, 8.885], [0.646, 6.427, 5.635], [8.776, 9.435, 2.64], [6.967, 0.867, 10.897], [7.609, 6.793, 7.362], [6.972, 1.172, 7.275], [9.476, 4.342, 6.552], [7.3, 6.716, 1.761], [3.619, 10.337, 6.2], [0.454, 7.861, 2.656], [9.755, 2.123, 10.384], [2.319, 3.752, 0.202], [4.832, 1.982, 5.379], [1.276, 1.314, 5.62], [4.694, 10.851, 0.458], [8.105, 9.409, 6.336], [6.541, 4.05, 7.344], [0.075, 5.062, 0.658], [4.563, 8.12, 10.535], [2.623, 4.551, 8.881], [5.164, 6.936, 4.809], [1.067, 1.948, 8.798], [4.932, 2.528, 0.537], [9.43, 1.83, 7.548], [5.623, 9.624, 4.35], [6.343, 9.106, 1.301], [4.845, 1.315, 9.251], [2.313, 3.168, 3.687], [2.721, 9.428, 8.816], [4.567, 6.981, 2.035], [9.312, 0.464, 5.02], [3.952, 1.111, 2.853], [8.64, 5.79, 10.175], [1.417, 3.942, 6.225], [6.836, 0.389, 2.739], [0.503, 9.269, 6.611], [8.37, 10.376, 8.861], [0.874, 9.686, 10.873], [2.595, 8.231, 4.228], [5.564, 9.195, 7.759], [1.469, 6.672, 8.908], [2.34, 5.679, 3.08], [7.611, 5.376, 4.753], [9.666, 7.856, 0.6], [3.198, 1.735, 7.374], [8.358, 3.821, 1.569], [5.813, 5.703, 10.825], [10.367, 3.048, 4.016], [0.468, 10.143, 3.862], [9.523, 7.913, 4.665], [10.941, 4.493, 9.32], [7.565, 2.575, 4.333], [0.131, 10.638, 8.56], [0.598, 1.127, 2.14], [5.58, 4.056, 2.785], [9.986, 5.501, 3.344], [9.655, 10.836, 0.54], [5.107, 6.242, 8.19], [2.176, 6.625, 0.379], [3.873, 4.654, 5.691]], "Si": [[5.346, 1.155, 10.774], [8.905, 7.397, 10.272]], "Sn": [[9.491, 4.055, 10.8], [4.194, 8.608, 5.382], [4.184, 7.962, 8.575], [7.502, 8.732, 8.109], [2.958, 2.693, 5.569], [0.23, 0.746, 10.282], [8.626, 4.061, 3.561], [7.834, 10.513, 1.193], [2.392, 7.46, 2.242], [0.568, 8.342, 4.813], [0.001, 1.123, 4.088]], "W": [[5.874, 7.335, 0.806], [1.477, 5.237, 10.384]]}}, "run_times": ["melt and quench on the learned potential PET-MAD-S 1.6 (with VASP's single points, to correct its pressure), 6 runs (97 to 104 atoms): 2,219 to 4,757 s each on 16 vCPUs (AMD EPYC, Intel Xeon).", "r²SCAN+rVV10 relaxation in VASP, 6 runs (97 to 104 atoms): 450 to 1,309 s each on 16 vCPUs (AMD EPYC, Intel Xeon).", "r²SCAN response to a field in VASP, 4 runs (97 to 104 atoms): 2,284 to 3,714 s each on 16 vCPUs (AMD EPYC).", "r²SCAN+rVV10 force constants in VASP, 4 runs (97 to 104 atoms): 786 to 1,519 s each on 16 vCPUs (AMD EPYC, Intel Xeon).", "r²SCAN+rVV10 elastic constants in VASP, 6 runs (97 to 104 atoms): 1,284 to 2,094 s each on 16 vCPUs (AMD EPYC, Intel Xeon).", "HSE06 levels in VASP, 4 runs (97 to 104 atoms): 217 to 368 s each on 16 vCPUs (AMD EPYC, Intel Xeon).", "r²SCAN optical spectrum in VASP, 4 runs (97 to 104 atoms): 1,771 to 1,927 s each on 16 vCPUs (AMD EPYC)."]}